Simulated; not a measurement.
{"formula": "GaAl2Te3", "space_group": "C2/m", "property": "orbital make-up of the electronic states", "method": {"name": "r²SCAN+rVV10, with Löwdin's projections of the states", "program": "our DFT code", "known_error": "In our tests on 61 crystals, our DFT code and VASP agreed within 0.05 eV on a centre and 1 point on a share nine times in ten, but another choice of orbitals often changes a share by 10 to 60% of itself, and typically moves a centre by 0.1 eV, or by 0.3 for an early metal's d and 0.7 for a metal's p."}, "notes": ["Our DFT code projects the states on free atoms' orbitals, made orthogonal by Löwdin's method, and our own script averages over energy, so counts and shares are approximate.", "A shell's centre is the mean energy of the middle 80% of its filled states, over all its element's atoms, and its marks are the means around their 10% and 90% points. Its count includes its share of the bonds, so a formally empty shell has one too.", "Energies are from the valence-band top, and states are counted down to −17 eV. A shell may have gaps between its marks, so its centre is a mean and needn't be a level. Weight in a distant band can pull a mark far out, and the centre too.", "The shares of the highest filled and the lowest empty state are means over any states that are degenerate with them. Those within 0.3 eV can differ, since a flatter band nearby can outweigh that state.", "The rest of the states lies in shells that aren't named, such as most elements' outer s, or in no orbital, as between the atoms.", "These states are calculated without spin–orbit coupling, which would split Te 5p.", "The remaining notes are on the crystal's structure and ground state.", "The gap in r²SCAN+rVV10 is typically 20 to 30% too narrow, by our tests."], "structure": {"cell": {"a": 17.83, "b": 4.091, "c": 10.64, "beta": 105.42}, "sites": [["Ga", "4i", 0.1438, 0, 0.4163], ["Al", "4i", 0.2448, 0, 0.2966], ["Al", "4i", 0.4352, 0, 0.9126], ["Te", "4i", 0.1559, 0, 0.0535], ["Te", "4i", 0.1571, 0, 0.673], ["Te", "4i", 0.4546, 0, 0.6713]], "relaxed_in": "r²SCAN+rVV10", "starting_structure": "a calculated one from the Open Quantum Materials Database"}, "values": {"filled_shells": {"Ga 4s": {"electrons_per_atom": 1.2, "centre_eV": -6.17, "lower_mark_eV": -10.4, "upper_mark_eV": -2.2}, "Ga 4p": {"electrons_per_atom": 1.9, "centre_eV": null, "lower_mark_eV": null, "upper_mark_eV": -1.0}, "Al 3p": {"electrons_per_atom": 1.9, "centre_eV": null, "lower_mark_eV": null, "upper_mark_eV": -0.9}, "Te 5s": {"electrons_per_atom": 1.7, "centre_eV": -11.17, "lower_mark_eV": -12.1, "upper_mark_eV": -6.5}, "Te 5p": {"electrons_per_atom": 4.3, "centre_eV": -2.72, "lower_mark_eV": -5.4, "upper_mark_eV": -1.1}}, "shares_within_0.3_eV_of_the_valence_band_top_percent": {"Te 5p": 64, "Al 3p": 15, "Ga 4p": 10, "Ga 4s": 2, "Te 5s": 2, "the rest": 6}, "shares_within_0.3_eV_of_the_conduction_band_bottom_percent": {"Te 5p": 28, "Al 3p": 23, "Ga 4s": 14, "Ga 4p": 12, "Te 5s": 6, "the rest": 17}, "shares_of_the_highest_filled_state_percent": {"Te 5p": 66, "Al 3p": 16, "Ga 4p": 9, "Te 5s": 2, "Ga 4s": 2, "the rest": 6}, "shares_of_the_lowest_empty_state_percent": {"Al 3p": 32, "Te 5p": 23, "Te 5s": 10, "Ga 4p": 8, "Ga 4s": 8, "the rest": 19}}, "ground_state": {"method": "r²SCAN+rVV10", "program": "our DFT code", "energy_above_hull_meV_per_atom": 2, "magnetic_order": "none"}, "notes_on_the_results": {"notes": ["Part of Ga 4p lies far down, among the s bands, which pull its lower mark down to −11.3 eV, and can pull its centre too, which comes out at −3.81 eV, so neither is given as a value.", "Part of Al 3p lies far down, among the s bands, which pull its lower mark down to −11.5 eV, and can pull its centre too, which comes out at −4.03 eV, so neither is given as a value."]}, "run_times": {"this_property": ["Our DFT code, r²SCAN+rVV10 single point with density of states (12 atoms, 147 k-points, 1,176-point k-mesh for the density of states): 69 s on 16 vCPUs (AMD EPYC)."]}}